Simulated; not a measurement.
{"formula": "CuGaAl", "space_group": "P4/nmm", "property": "orbital make-up of the electronic states", "method": {"name": "r²SCAN, with Löwdin's projections of the states", "program": "our DFT code", "known_error": "In our tests on 61 crystals, our DFT code and VASP agreed within 0.05 eV on a centre and 1 point on a share nine times in ten, but another choice of orbitals often changes a share by 10 to 60% of itself, and typically moves a centre by 0.1 eV, or by 0.3 for an early metal's d and 0.7 for a metal's p."}, "notes": ["Our DFT code projects the states on free atoms' orbitals, made orthogonal by Löwdin's method, and our own script averages over energy, so counts and shares are approximate.", "A shell's centre is the mean energy of the middle 80% of its filled states, over all its element's atoms, and its marks are the means around their 10% and 90% points. Its count includes its share of the bonds, so a formally empty shell has one too.", "Energies are from the Fermi level, and states are counted down to −12 eV, or −17 for Ga 4s, Ga 4p and Al 3p. A shell may have gaps between its marks, so its centre is a mean and needn't be a level. Weight in a distant band can pull a mark far out, and the centre too.", "Densities of states are of both spins, and are converged to about 5%, except beside narrow peaks and in dips. Those at the Fermi level are averaged over about 0.1 eV, so beside a steep edge they take in its tail.", "The rest of the states lies in shells that aren't named, such as most elements' outer s, or in no orbital, as between the atoms. Most metals' empty p shells aren't projected on, so their neighbours' counts and shares take in part of that weight."], "structure": {"origin_choice": 2, "cell": {"a": 4.076, "c": 5.671}, "sites": [["Cu", "2c", 0.25, 0.25, 0.2527], ["Ga", "2a", 0.75, 0.25, 0], ["Al", "2b", 0.75, 0.25, 0.5]], "relaxed_in": "r²SCAN", "starting_structure": "a calculated one from the Open Quantum Materials Database"}, "values": {"filled_shells": {"Cu 3d": {"electrons_per_atom": 9.7, "centre_eV": -4.2, "lower_mark_eV": -5.1, "upper_mark_eV": -3.3}, "Ga 4s": {"electrons_per_atom": 1.2, "centre_eV": -6.49, "lower_mark_eV": -9.9, "upper_mark_eV": -1.8}, "Ga 4p": {"electrons_per_atom": 2.2, "centre_eV": -3.67, "lower_mark_eV": -8.3, "upper_mark_eV": -0.7}, "Al 3p": {"electrons_per_atom": 2.2, "centre_eV": -3.73, "lower_mark_eV": -8.1, "upper_mark_eV": -0.7}}, "states_at_the_fermi_level_per_eV_per_atom": 0.28, "mean_states_per_eV_per_atom_in_ranges_from_the_fermi_level": {"−1.5 to 0 eV": 0.33, "−0.3 to 0 eV": 0.29, "0 to 0.3 eV": 0.27, "0 to 1.5 eV": 0.25}, "shares_at_the_fermi_level_percent": {"Al 3p": 35, "Ga 4p": 35, "Ga 4s": 8, "Cu 3d": 8, "the rest": 14}, "states_at_the_fermi_level_per_eV_per_atom_of_its_element": {"Cu 3d": 0.066, "Ga 4s": 0.068, "Ga 4p": 0.29, "Al 3p": 0.3}}, "ground_state": {"method": "r²SCAN", "program": "our DFT code", "energy_above_hull_meV_per_atom": 12, "magnetic_order": "none"}, "notes_on_the_results": {"notes": ["Within 1.5 eV of the Fermi level the density of states, per eV and atom and averaged over about 0.1 eV, is highest (0.37) at the lower end of that range. Within 1.5 eV of the Fermi level it is lowest (0.23) at +1.05 eV.", "The remaining notes are on the crystal's structure and ground state.", "The crystal lies 12 meV per atom above another structure of this formula, one from Alexandria in space group F-43m."]}, "run_times": {"this_property": ["Our DFT code, r²SCAN single point with density of states (6 atoms, 486 k-points, 3,072-point k-mesh for the density of states): 14 s on 4 vCPUs (AMD EPYC)."]}}